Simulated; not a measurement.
{"formula": "La2NiO4", "space_group": "Cmce", "property": "dielectric response", "method": {"name": "PBEsol+U (U = 6.2 eV on Ni) perturbation theory, at 0 K, in its magnetic order", "program": "dft", "known_error": "In our tests of PBEsol on magnetic insulators, nearly all with a U, the electronic permittivity was typically 17% above the measured one (17 crystals, whose mean errors ran from 5 to 40%), and the static one typically 15% off, mostly too high, and at worst by about 43% (19, many measured at room temperature)."}, "notes": ["The indices and the reflectance, at normal incidence, hold well below the gap and above the vibrations, and the polarisability is by Clausius and Mossotti's relation. A single permittivity is a mean over directions, and the single index and the reflectance follow from the mean electronic permittivity. The principal indices are listed lowest first, and the birefringence is their spread.", "Tensors have x along a and y in the plane of a and b, and a Born tensor is that of the atom at its site's listed position, with a row for each direction of the field. An element's sites are numbered in the structure's order.", "The listed frequencies are harmonic, at Γ and transverse, with each degenerate set given once. Stability away from Γ wasn't calculated.", "The remaining notes are on the crystal's structure and ground state.", "In our tests on oxides of divalent Mn or Ni, the gap in r²SCAN with a U was mostly too narrow, by up to 1.8 eV.", "r²SCAN+U can choose the wrong magnetic order, or give one to a crystal that really has none."], "structure": {"cell": {"a": 5.475, "b": 12.445, "c": 5.609}, "sites": [["La", "8f", 0, 0.1366, 0.4873], ["Ni", "4a", 0, 0, 0], ["O", "8e", 0.25, 0.4866, 0.25], ["O", "8f", 0, 0.1778, 0.0526]], "relaxed_in": "r²SCAN+U (U = 2.4 eV on Ni)", "starting_structure": "a measured one from the Crystallography Open Database"}, "values": {"static_permittivity": 35.0, "electronic_permittivity": 5.34, "ionic_permittivity": 29.7, "refractive_index": 2.31, "principal_refractive_indices": [2.26, 2.308, 2.365], "birefringence": 0.105, "reflectance_below_the_gap": 0.157, "electronic_polarisability_Å3_per_formula_unit": 13.3, "static_permittivity_tensor": [[56.7, 0, 0], [0, 26.0, 0], [0, 0, 22.3]], "electronic_permittivity_tensor": [[5.11, 0, 0], [0, 5.59, 0], [0, 0, 5.33]], "born_charges_e": [{"site": "La", "mean": 4.21, "tensor": [[3.81, 0, 0], [0, 4.71, -0.2], [0, -0.04, 4.12]]}, {"site": "Ni", "mean": 1.82, "tensor": [[1.74, 0, 0], [0, 1.83, 0.12], [0, 0.01, 1.9]]}, {"site": "O1", "mean": -2.48, "tensor": [[-2.47, 0, -0.16], [0, -2.32, 0], [-0.17, 0, -2.64]]}, {"site": "O2", "mean": -2.65, "tensor": [[-2.21, 0, 0], [0, -3.3, 0.4], [0, 0.36, -2.43]]}], "infrared_active_frequencies_cm-1": [90, 114, 139, 155, 162, 178, 207, 241, 259, 305, 314, 345, 358, 396, 494, 620, 635], "permittivity_that_each_adds": [15.9, 0.08, 0.0, 1.81, 0.25, 1.49, 0.03, 6.2, 1.24, 0.14, 1.12, 0.8, 0.08, 0.14, 0.15, 0.12, 0.12], "other_optical_frequencies_cm-1": [56, 65, 89, 109, 123, 160, 166, 173, 182, 200, 206, 233, 268, 284, 299, 309, 338, 361, 420, 489, 518, 687], "highest_polar_longitudinal_frequency_cm-1": 671}, "ground_state": {"method": "r²SCAN+U", "program": "dft", "energy_above_hull_meV_per_atom": 10, "magnetic_order": "antiferromagnetic"}, "notes_on_the_results": {"notes": ["Perturbation theory here doesn't take r²SCAN+U with spin, so the crystal was relaxed again in PBEsol+U, with a U of 6.2 eV on Ni. These results are for that crystal, and the structure that is given is the one from which it began. The new cell is 1.7% smaller, and its gap on the k-mesh is 2.56 eV.", "Of the 29.7 that the ions add to the mean permittivity, 15.9 comes from the vibration at 90 cm⁻¹ (kinetic energy 73% O and 19% La) and 6.20 from that at 241 cm⁻¹ (77% O, 12% La and 10% Ni). The polar vibrations' mean frequency, weighted by what each adds and taken over inverse squares, is 114 cm⁻¹.", "The lowest optical vibration's kinetic energy is 83% La and 17% O, and the highest one's 100% O.", "The structure's symmetry forbids piezoelectricity."]}, "run_times": {"this_property": ["PBEsol+U single point (14 atoms, 50 k-points, spin-polarised): 13 s on 4 vCPUs (AMD EPYC).", "PBEsol+U single point (14 atoms, 200 k-points, spin-polarised): 20 s on 16 vCPUs (Intel Xeon).", "PBEsol+U relaxation (14 atoms, 50 k-points, spin-polarised, 7 steps): 39 s on 16 vCPUs (Intel Xeon).", "PBEsol+U single point with band energies, 2 runs (14 atoms, 200 k-points, spin-polarised): 15 s (bands at 10 k-points) and 81 s (bands at 87 k-points) on 16 vCPUs.", "PBEsol+U DFPT Γ-point phonons, permittivity and Born charges with their ground state (14 atoms, 48 k-points, 192-point k-mesh for the field's response in a reduced basis, spin-polarised): 6.9 min on 16 vCPUs (Intel Xeon).", "Together these used 2.5 vCPU-hours."]}}